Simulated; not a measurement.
{"formula": "CoGa4", "space_group": "R-3m", "property": "surface energy and work function", "of": {"face": "(0 1 -1 2)", "termination": "2 Ga, with Co at 0.81 Å beneath it as cut"}, "method": {"name": "r²SCAN on a slab", "program": "dft", "known_error": "In our r²SCAN tests, work functions were 0.2 eV too low on average and up to 0.7 (37 faces of 16 crystals), and five elements' mean surface energies within 21% of measurement; compounds' are untested."}, "notes": ["The slab has no spin, so any moment that Co would take up at the face is left out.", "The surface stress is rough: in our test on one face of a metal, it went from 0.8 to 1.9 N/m with the mesh and the thickness.", "The cut breaks 23.1 Ga–Ga (2.67 to 2.79 Å) and 7.7 Co–Ga (2.39 Å) bonds per nm², for the two new faces together.", "The slab is bare and stoichiometric. A learned potential (PET-OMat) chose its cut and starting positions, from which r²SCAN relaxed it. A reconstruction may have been missed, and no other thickness was tried.", "The remaining notes are on the crystal's structure and ground state.", "r²SCAN puts the magnetic metals Cr, Fe and Co too low in energy beside many of their compounds, so one that has been made can seem unstable, most of all where that element is among its competing phases."], "values": {"surface_energy_J_per_m2": 1.16, "work_function_eV": 4.24, "tensile_surface_stress_averaged_over_directions_N_per_m": -0.1, "outer_atoms_move_out_from_slab_middle_A": {"Ga": {"least": -0.31, "greatest": 0.27}}}, "structure": {"cell": {"a": 3.916, "c": 18.695}, "sites": [["Co", "3a", 0, 0, 0], ["Ga", "6c", 0, 0, 0.1285], ["Ga", "6c", 0, 0, 0.3743]], "relaxed_in": "r²SCAN", "starting_structure": "a calculated one from the Alexandria database", "slab": {"atoms": 25, "thickness_A": 15.9, "surface_cell": {"a": 3.92, "b": 6.63, "gamma": 90.0}}}, "ground_state": {"method": "r²SCAN", "program": "dft", "energy_above_hull_meV_per_atom": 82, "magnetic_order": "none"}, "notes_on_the_results": {"notes": ["The remaining notes are on the crystal's structure and ground state.", "Another structure of this formula, one built by analogy with a form of MnGa₄, in space group Im-3m, lies 13 meV per atom below the crystal."]}, "run_times": {"this_property": ["The learned potential PET-OMat, first guess at the structure, which DFT may not use (5 atoms): 8 s on 4 vCPUs (Intel Xeon).", "The learned potential PET-OMat, screening and relaxations of candidate slabs, 4 runs (at most 112 atoms): from 52 s (1 face) to 3.6 min (13 faces) on 16 vCPUs (AMD EPYC), summing to 6.6 min.", "r²SCAN relaxation in a fixed cell (25 atoms, 60 k-points, cell with vacuum, 18 steps): 10 min on 4 vCPUs (Intel Xeon 6975P-C).", "r²SCAN single point, 2 runs: 64 s (5 atoms, 3,920 k-points) and 3.7 min (25 atoms, 196 k-points, cell with vacuum) on 4 vCPUs (Intel Xeon 6975P-C).", "r²SCAN relaxation in a fixed cell, 2 runs (60 k-points, cell with vacuum, 6 steps): 45 s (25 atoms) and 1.7 min (20 atoms) on 16 vCPUs.", "r²SCAN single point, 3 runs: from 27 s (20 atoms, 112 k-points, cell with vacuum) to 96 s (25 atoms, 126 k-points, cell with vacuum) on 16 vCPUs, summing to 2.9 min.", "r²SCAN single point (5 atoms, 2,646 k-points): 1.8 min on 4 vCPUs (Intel Xeon).", "Together these used 4.3 vCPU-hours.", "These runs were for 3 cuts of its faces together."]}}